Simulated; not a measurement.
{"formula": "Y6PdAu5", "space_group": "Cmmm", "property": "orbital make-up of the electronic states", "method": {"name": "r²SCAN, with Löwdin's projections of the states", "program": "our DFT code", "known_error": "In our tests on 61 crystals, our DFT code and VASP agreed within 0.05 eV on a centre and 1 point on a share nine times in ten, but another choice of orbitals often changes a share by 10 to 60% of itself, and typically moves a centre by 0.1 eV, or by 0.3 for an early metal's d and 0.7 for a metal's p."}, "notes": ["Our DFT code projects the states on free atoms' orbitals, made orthogonal by Löwdin's method, and our own script averages over energy, so counts and shares are approximate.", "A shell's centre is the mean energy of the middle 80% of its filled states, over all its element's atoms, and its marks are the means around their 10% and 90% points. Its count includes its share of the bonds, so a formally empty shell has one too.", "Energies are from the Fermi level, and states are counted down to −12 eV, or −17 for Y 4d. A shell may have gaps between its marks, so its centre is a mean and needn't be a level. Weight in a distant band can pull a mark far out, and the centre too.", "Densities of states are of both spins, and are converged to about 5%, except beside narrow peaks and in dips. Those at the Fermi level are averaged over about 0.1 eV, so beside a steep edge they take in its tail.", "The rest of the states lies in shells that aren't named, such as most elements' outer s, or in no orbital, as between the atoms. Most metals' empty p shells aren't projected on, so their neighbours' counts and shares take in part of that weight.", "The d shell of Y is wide enough to take in part of the neighbours' states, so its weight in the filled states and at the Fermi level can be too high.", "These states are calculated without spin–orbit coupling, which would split Au 5d."], "values": {"filled_shells": {"Y 4d": {"electrons_per_atom": 2.1, "centre_eV": -2.57, "lower_mark_eV": -5.6, "upper_mark_eV": -0.3}, "Pd 4d": {"electrons_per_atom": 9.3, "centre_eV": -3.17, "lower_mark_eV": -3.9, "upper_mark_eV": -2.5}, "Au 5d": {"electrons_per_atom": 9.6, "centre_eV": -5.08, "lower_mark_eV": -5.6, "upper_mark_eV": -4.2}}, "states_at_the_fermi_level_per_eV_per_atom": 0.53, "mean_states_per_eV_per_atom_in_ranges_from_the_fermi_level": {"−1.5 to 0 eV": 0.53, "−0.3 to 0 eV": 0.59, "0 to 0.3 eV": 0.56, "0 to 1.5 eV": 0.8}, "shares_at_the_fermi_level_percent": {"Y 4d": 60, "Au 5d": 6, "Pd 4d": 3, "the rest": 31}, "states_at_the_fermi_level_per_eV_per_atom_of_its_element": {"Y 4d": 0.63, "Pd 4d": 0.18, "Au 5d": 0.08}}, "structure": {"cell": {"a": 5.05, "b": 15.129, "c": 7.158}, "sites": [["Y", "4k", 0, 0, 0.2482], ["Y", "8n", 0, 0.3345, 0.2484], ["Pd", "2b", 0.5, 0, 0], ["Au", "2c", 0.5, 0, 0.5], ["Au", "4i", 0, 0.1642, 0], ["Au", "4j", 0, 0.1684, 0.5]], "relaxed_in": "r²SCAN", "starting_structure": "a calculated one from the Alexandria database"}, "ground_state": {"method": "r²SCAN", "program": "our DFT code", "energy_above_hull_meV_per_atom": 43, "magnetic_order": "none"}, "notes_on_the_results": {"notes": ["Within 1.5 eV of the Fermi level the density of states, per eV and atom and averaged over about 0.1 eV, is highest (1.65) at +0.95 eV. It stays above half of that from +0.58 to +1.13 eV. Within 1.5 eV of the Fermi level it is lowest (0.26) at the lower end of that range."]}, "run_times": {"this_property": ["Our DFT code, r²SCAN single point with density of states (12 atoms, 320 k-points, 1,764-point k-mesh for the density of states): 49 s on 16 vCPUs (AMD EPYC)."]}}